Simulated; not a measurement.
{"formula": "Ba5Ag2In", "space_group": "I4/mcm", "property": "plasma frequency and Fermi velocity", "method": {"name": "r²SCAN", "program": "The DFT code and BoltzTraP2 26.3.1", "known_error": "In our tests on 28 metals, its plasma frequencies missed the measured ones by 13% in the median and were mostly too high, most of all in the magnets Fe and FeSn, at 1.7 and 2.6 times the measured."}, "notes": ["BoltzTraP2 interpolated the bands from 520 irreducible k-points. The sums over the Fermi surface are at 300 K, without spin–orbit coupling. The plasma frequency is Drude's, unscreened. All electrons are taken to have one mean free path λ, which isn't calculated. Correlations that make electrons heavier are left out.", "These are the figures of the magnetic order that is given, and can change much with that order."], "caution": "The crystal's structure or ground state is in some doubt; see the notes after the results.", "values": {"plasma_frequency_eV": 1.53, "rms_fermi_velocity_1e5_m_per_s": 2.13, "resistivity_times_mean_free_path_1e-16_ohm_m2": 49.6, "lowest_plasma_frequency_eV": 1.24, "highest_plasma_frequency_eV": 1.65, "resistivity_times_mean_free_path_along_best_axis_1e-16_ohm_m2": 44.2, "resistivity_times_mean_free_path_along_worst_axis_1e-16_ohm_m2": 66.0, "spin_polarisation_of_current_percent": -9}, "structure": {"cell": {"a": 9.094, "c": 16.298}, "sites": [["Ba", "4c", 0, 0, 0], ["Ba", "16l", 0.1721, 0.6721, 0.1433], ["Ag", "8h", 0.387, 0.887, 0], ["In", "4a", 0, 0, 0.25]], "relaxed_in": "r²SCAN", "starting_structure": "a calculated one from the Alexandria database"}, "ground_state": {"method": "r²SCAN", "program": "dft", "energy_above_hull_meV_per_atom": 10, "magnetic_order": "ferromagnetic", "kind_of_order_is_decided_in_this_method": false}, "notes_on_the_results": {"notes": ["The plasma frequency is 1.65 eV in the ab plane and 1.24 along c, with a root mean square of 1.53.", "The resistivity times λ is 44.2 × 10⁻¹⁶ Ω m² in the ab plane and 66.0 along c, with a harmonic mean of 49.6.", "The mean plasma frequency is 1.03 eV for the majority spin and 1.13 eV for the minority spin, which add in squares. In these sums the two spins have 0.48 and 0.35 states per eV and atom, with root-mean-square velocities of 1.89 and 2.42 × 10⁵ m/s. With one relaxation time, the current's spin polarisation is 9%, in favour of the minority spin.", "The remaining notes are on the crystal's structure and ground state.", "The magnetic order is undecided, since no order with opposed spins was tried. DFT often gives a metal weak moments that the real one lacks, so this one's may not be real."]}, "run_times": {"this_property": ["r²SCAN single point with band energies, 9 runs (16 atoms, 147 k-points, spin-polarised): from 34 s (bands at 18 k-points) to 3.4 min (bands at 320 k-points) on 16 vCPUs (AMD EPYC), summing to 19 min.", "BoltzTraP2, band interpolation and Boltzmann transport, 5 runs (16 atoms): from 4 s (20 bands, 18 irreducible k-points) to 9 s (23 bands, 520 irreducible k-points) on 4 vCPUs (AMD EPYC), summing to 27 s.", "Together these used 5.0 vCPU-hours."]}}